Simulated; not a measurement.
{"formula": "Ca2Ni4SnSb3", "space_group": "P-4m2", "property": "relaxed structure and formation energy", "method": {"name": "r²SCAN", "program": "dft", "known_error": "On compounds other than oxides and halides in our tests, it missed measured formation enthalpies by 0.06 eV per atom and volumes by 1.6% on average. Its competing phases and elements may have used any of our builds. Put on one zero, their energies agreed within 0.13 meV per atom in nine of ten, but about one magnetic run in fifty ended in another state."}, "notes": ["A learned potential took the relaxation's first steps, and DFT finished it. No distortion of lower symmetry was looked for, except any that an order of spins or orbitals brings, so the crystal may be unstable against one.", "The values with spin–orbit coupling rest on a further run, with no atom moved. All the others leave it out.", "The hull is built from a list of measured and predicted phases of these elements, in the same method. Most of those were relaxed by a learned potential and then loosely by DFT, which in a few left the potential's cell as it was.", "In our tests the cohesive energies of 22 transition metals missed by 0.4 eV per atom on average, and a compound carries its elements' errors in proportion.", "The states at the Fermi level are averaged over about 0.1 eV.", "A label such as Ni1 counts that element's sites, in the structure's order.", "Our list of phases has no other structure of this formula, so none was compared.", "r²SCAN puts grey tin, the reference for Sn, about 0.1 eV per atom too far below white tin, the metal (against the real difference in Mehl et al., arXiv:2010.07168). So a metal's formation energy can be about 0.1 eV too high for each Sn atom, as our fit to measured intermetallics also finds, with a wide scatter. That changes its energy above the hull only where elemental Sn is a competing phase."], "values": {"formation_energy_eV_per_atom": -0.529, "energy_above_hull_meV_per_atom": 25, "cohesive_energy_eV_per_atom": 3.9, "band_gap_eV": 0.0, "states_at_fermi_level_per_eV_per_atom": 0.5, "unenhanced_sommerfeld_coefficient_mJ_per_K2_per_mol_of_atoms": 1.19, "density_g_per_cm3": 6.78, "volume_Å3_per_atom": 19.56, "magnetic_order": "none", "formation_energy_with_spin_orbit_eV_per_atom": -0.526, "band_gap_with_spin_orbit_eV": 0.0, "states_at_fermi_level_with_spin_orbit_per_eV_per_atom": 0.51, "dimensions_of_bonding": 3, "is_polar": false, "nearest_neighbours_Å": {"Ni–Sb": 2.49, "Ni–Sn": 2.56, "Ca–Ni": 3.28}, "neighbours": {"Ca": "8 Ni (4 at 3.28 and 4 at 3.37 Å), 6 Sb (4 at 3.29 and 2 at 3.46 Å) and 2 Sn at 3.46 Å [1 more Sb at 3.75 Å]", "Ni1 and Ni2": "4 Sb at 2.54 Å, 4 Ni at 3.09 Å and 4 Ca at 3.28 Å", "Ni3": "3 Sb (1 at 2.49 and 2 at 2.56 Å), 2 Sn at 2.56 Å and 4 Ca at 3.37 Å", "Sn": "4 Ni at 2.56 Å, 4 Sb at 3.09 Å and 4 Ca at 3.46 Å [distorted cuboctahedron]", "Sb1": "4 Ni at 2.56 Å, 4 Sn at 3.09 Å and 4 Ca at 3.46 Å [distorted cuboctahedron]", "Sb2": "5 Ni (1 at 2.49 and 4 at 2.54 Å) and 4 Ca at 3.29 Å [1 more Ca at 3.75 Å]"}, "lowest_mixture_of_other_formulas": [{"formula": "Ca4Sb3", "space_group": "Pbam", "share_of_atoms": 0.35, "formation_energy_eV_per_atom": -1.208, "structure_is_by_analogy": true}, {"formula": "NiSb", "space_group": "P6_3/mmc", "share_of_atoms": 0.3, "formation_energy_eV_per_atom": -0.255, "structure_is_from": "the Materials Project"}, {"formula": "Ni3Sn2", "space_group": "Pnma", "share_of_atoms": 0.25, "formation_energy_eV_per_atom": -0.215, "structure_is_from": "the Materials Project"}, {"formula": "Ni", "share_of_atoms": 0.1}], "energy_above_that_mixture_meV_per_atom": 25}, "structure": {"cell": {"a": 4.367, "c": 10.255}, "sites": [["Ca", "2g", 0, 0.5, 0.2383], ["Ni", "1a", 0, 0, 0], ["Ni", "1b", 0.5, 0.5, 0], ["Ni", "2g", 0, 0.5, 0.6297], ["Sn", "1c", 0.5, 0.5, 0.5], ["Sb", "1d", 0, 0, 0.5], ["Sb", "2g", 0, 0.5, 0.8727]], "relaxed_in": "r²SCAN", "before_relaxation": {"source": "a calculated one from the Alexandria database", "space_group": "P-4m2", "cell": {"a": 4.419, "c": 10.289}, "sites": [["Ca", "2g", 0, 0.5, 0.237], ["Ni", "1a", 0, 0, 0], ["Ni", "1b", 0.5, 0.5, 0], ["Ni", "2g", 0, 0.5, 0.6304], ["Sn", "1c", 0.5, 0.5, 0.5], ["Sb", "1d", 0, 0, 0.5], ["Sb", "2g", 0, 0.5, 0.8732]]}}, "notes_on_the_results": {"notes": ["The formation energy is relative to fcc Ca, ferromagnetic fcc Ni, grey Sn and rhombohedral Sb.", "No lower state came from starting with parallel or opposed spins."]}, "run_times": {"relaxation_and_ground_state": ["The learned potential PET-OMat, first guess at the structure, which DFT may not use (10 atoms): 8 s on 4 vCPUs (AMD EPYC).", "r²SCAN single point, 9 runs (10 atoms): from 13 s (192 k-points, light settings) to 25 s (432 k-points) on 4 vCPUs (AMD EPYC), summing to 2.8 min.", "r²SCAN single point, 3 runs (20 atoms, spin-polarised, light settings): from 22 s (98 k-points) to 40 s (128 k-points) on 16 vCPUs (AMD EPYC), summing to 87 s.", "r²SCAN relaxation (10 atoms, 196 k-points, 4 steps): 29 s on 4 vCPUs (AMD EPYC).", "r²SCAN single point with band energies (10 atoms, 256 k-points, bands at 115 k-points): 15 s on 16 vCPUs (AMD EPYC).", "r²SCAN single point with density of states (10 atoms, 147 k-points, 1,176-point k-mesh for the density of states): 15 s on 16 vCPUs (AMD EPYC).", "r²SCAN+SOC single point with density of states (10 atoms, 147 k-points, 1,176-point k-mesh for the density of states): 41 s on 16 vCPUs (AMD EPYC).", "Together these used 56 vCPU-minutes."]}}